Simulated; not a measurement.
{"formula": "Ni2MnIn", "space_group": "Fm-3m", "property": "relaxed structure and ground state", "method": {"name": "rev-vdW-DF2", "program": "VASP 6.6.1", "in_general": "The crystal is relaxed with density functional theory in VASP, a plane-wave PAW code, using rev-vdW-DF2, a nonlocal van der Waals functional, with spin. DFT starts from a learned potential's guess (PET-MAD or PET-OMat) where that lies near the starting structure, and from the starting structure too where the guess goes far. A few collinear magnetic orders are tried wherever a moment survives, and the relaxation keeps the starting symmetry unless such an order lowers it. All this is at 0 K, for perfectly ordered crystals, without zero-point energy, spin–orbit coupling or a Hubbard U. VASP gives the energies, forces and stresses, and our own optimiser moves the atoms and the cell, with the stress corrected for the finite cutoff.", "caveats": ["This functional's exchange is a GGA's, which makes a magnetic insulator's gap far too narrow, or closes it. In our test rev-vdW-DF2 gave NiCl₂ 1.0 eV, where HSE06 gave 4.2."]}, "notes": ["This functional's exchange is a GGA's, which makes a magnetic insulator's gap far too narrow, or closes it. In our test rev-vdW-DF2 gave NiCl₂ 1.0 eV, where HSE06 gave 4.2."], "structure": {"cell": {"a": 6.013}, "sites": [["Ni", "8c", 0.25, 0.25, 0.25], ["Mn", "4a", 0, 0, 0], ["In", "4b", 0.5, 0.5, 0.5]], "relaxed_in": "rev-vdW-DF2", "starting_structure": "a measured one from the Crystallography Open Database", "before_relaxation": {"space_group": "Fm-3m", "cell": {"a": 6.075}, "sites": [["Ni", "8c", 0.25, 0.25, 0.25], ["Mn", "4a", 0, 0, 0], ["In", "4b", 0.5, 0.5, 0.5]]}}, "values": {"volume_Å3_per_atom": 13.59, "density_g_per_cm3": 8.77, "formation_energy_eV_per_atom": -0.081, "band_gap_eV": 0.0, "magnetic_order": "ferromagnetic", "net_spin_moment_μB_per_formula_unit": 4.15, "largest_atomic_spin_moment_μB": 3.47}, "measured": ["Measured at an unlisted temperature: a = 6.075 Å (Buschow et al., Journal of Magnetism and Magnetic Materials 38, 1, 1983; COD 1537968). The relaxed volume is 3.0% smaller."], "notes_on_the_results": {"notes": ["Relaxed Ni₂MnIn: space group Fm-3m, 4 atoms in the primitive cell, 13.59 Å³ per atom, 8.77 g/cm³", "Neighbours: Ni has 4 Mn at 2.60 Å, 4 In at 2.60 Å and 6 Ni at 3.01 Å. Mn has 8 Ni at 2.60 Å and 6 In at 3.01 Å. In has 8 Ni at 2.60 Å and 6 Mn at 3.01 Å.", "Formation energy: −0.081 eV per atom, from ferromagnetic fcc Ni (space group Fm-3m), antiferromagnetic γ-Mn (space group I4/mmm, not its usual form) and tetragonal In (space group I4/mmm).", "Magnetism: ferromagnetic, with a net moment of 4.15 μB per formula unit (μ₀M = 0.889 T). The moments within atomic spheres, whose radii are about 0.4 of each atom's shortest bond and so grow with it, are Ni 0.33, Mn 3.47 μB.", "This is the lowest state found from six collinear starts. On the structure relaxed from parallel spins, rougher runs with fewer k-points give the states these energies in meV per Mn, by the share of Mn–Mn pairs that are opposed: parallel, 0; 1/4 at 4.25 Å and half at 6.02 Å, +42; 2/3 at 4.25 Å and 1/3 at 6.02 Å, +47; half at 4.25 Å and all at 6.02 Å, +50. With each relaxed and with the full k-points, the best other state of short period lies 53 meV per Mn higher. An order that turns over less often, as with two layers up and two down, or unevenly, as with one spin in four, lies closer to parallel spins, at +42 meV per Mn in the rougher runs, but isn't counted as the best other state. The list leaves out further states, from +58 up.", "Band gap (rev-vdW-DF2): none, so it is a metal. The density of states at the Fermi level, averaged over about 0.1 eV, is 0.66 per eV per atom. Its spin polarisation is 31%, in favour of the minority spin."]}, "run_times": {"this_calculation": ["VASP, rev-vdW-DF2 single point, 7 runs (spin-polarised): from 26 s (4 atoms, 5×5×5 k-mesh, light settings) to 2.8 min (8 atoms, 500 k-points) on 16 vCPUs, summing to 9.0 min.", "VASP, rev-vdW-DF2 single point, 2 runs (16 atoms, 128 k-points, spin-polarised, light settings): 4.6 to 5.5 min each on 32 vCPUs.", "The learned potential PET-OMat, finite-difference Hessian to precondition DFT's relaxation, 3 runs: from 7 s (8 atoms) to 8 s (4 atoms) on 4 vCPUs (Intel Xeon), summing to 23 s.", "VASP, rev-vdW-DF2 relaxation, 3 runs (spin-polarised, 3 steps): from 95 s (4 atoms, 7×7×7 k-mesh) to 11 min (8 atoms, 500 k-points) on 16 vCPUs (AMD EPYC), summing to 15 min.", "VASP, rev-vdW-DF2 single point with band energies (4 atoms, 2,000 k-points, bands at 83 k-points, spin-polarised): 2.0 min on 16 vCPUs (AMD EPYC).", "Together these used 12 vCPU-hours."]}}